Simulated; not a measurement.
{"formula": "Rb3NaMg2Br8", "space_group": "P-3m1", "property": "effective masses", "method": {"name": "r²SCAN+rVV10 without spin–orbit coupling or phonons, as the bare bands' conductivity masses, averaged over each edge's carriers at 300 K", "program": "The DFT code and BoltzTraP2 26.3.1", "known_error": "We have no test on bands as narrow as its holes', whose masses depend strongly on the functional, and whose real carriers often hop as small polarons, while in our tests the electrons' masses of 12 semiconductors were 8% off HSE06's."}, "notes": ["A carrier's mass is the harmonic mean over directions.", "The distance to the next band is the least at one k-point, among the states within 0.1 eV of the edge.", "The remaining notes are on the crystal's structure and ground state.", "The gap of a halide in r²SCAN+rVV10 is typically 25 to 35% too narrow, by our tests."], "structure": {"cell": {"a": 7.632, "c": 9.63}, "sites": [["Rb", "1a", 0, 0, 0], ["Rb", "2d", "1/3", "2/3", 0.3923], ["Na", "1b", 0, 0, 0.5], ["Mg", "2d", "1/3", "2/3", 0.8035], ["Br", "2d", "1/3", "2/3", 0.055], ["Br", "6i", 0.1645, 0.8355, 0.6899]], "relaxed_in": "r²SCAN+rVV10", "starting_structure": "a calculated one from the Alexandria database"}, "values": {"electron_mass_mₑ": 0.37, "electron_masses_by_direction_mₑ": {"in the ab plane": 0.37, "along c": 0.35}, "electron_density_of_states_mass_mₑ": 0.36, "effective_density_of_conduction_states_at_300_K_per_cm3": 5.5e+18, "conduction_bottom_at": "Γ", "distance_to_the_next_conduction_band_eV": 1.65, "hole_mass_mₑ": 4.1, "hole_masses_by_direction_mₑ": {"in the ab plane": 2.9, "along c": 36}, "hole_density_of_states_mass_mₑ": 5.7, "effective_density_of_valence_states_at_300_K_per_cm3": 3.4e+20, "valence_top_at": "Γ", "distance_to_the_next_valence_band_eV": 0.01}, "ground_state": {"method": "r²SCAN+rVV10", "program": "dft", "energy_above_hull_meV_per_atom": 55, "magnetic_order": "none"}, "run_times": {"this_property": ["r²SCAN+rVV10 single point with band energies, 5 runs (14 atoms, 18 k-points): from 11 s (bands at 24 k-points) to 48 s (bands at 320 k-points) on 16 vCPUs (Intel Xeon), summing to 2.4 min.", "r²SCAN+rVV10 single point with band energies, 2 runs (14 atoms, 18 k-points): 10 s (bands at 1 k-point) and 15 s (bands at 16 k-points) on 4 vCPUs (Intel Xeon).", "BoltzTraP2, band interpolation and Boltzmann transport (14 atoms, 9 bands, 397 irreducible k-points): 9 s on 4 vCPUs (AMD EPYC).", "Together these used 41 vCPU-minutes."]}}